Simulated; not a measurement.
{"formula": "C12H10O12Pb3", "space_group": "C2/c", "property": "band gap", "method": {"name": "HSE06, without phonons or spin–orbit coupling, but for the values that name the coupling", "program": "dft", "known_error": "In our tests on 56 compounds of Tl, Pb or Bi, HSE06 without spin–orbit coupling missed the measured gap by 0.5 eV on average, and was usually too wide."}, "notes": ["HSE06's band edges were sought on its k-mesh, at points where the ground state's bands lie at or near their edges, and where its own levels pointed to a narrower gap. So a place that symmetry doesn't fix is usually taken from those bands, and is only rough.", "The change that spin–orbit coupling makes to the gap is from HSE06 made self-consistent with it.", "HSE06's band edges weren't searched for again with the coupling, so its gap with that may really be narrower.", "In our tests on 16 gaps under 4 eV, HSE06 with the coupling was 0.2 eV narrower than measured on average, and it can be 1 eV narrower in an ionic crystal.", "Coordinates of k are in the reciprocal axes of the conventional cell."], "caution": "The crystal's structure or ground state is in some doubt; see the notes after the results.", "values": {"band_gap_eV": 5.31, "gap_type": "indirect, but nearly direct", "valence_top_at": "near k = (0.32, 0, 0.44)", "conduction_bottom_at": "Γ", "least_direct_gap_eV": 5.32, "least_direct_gap_at": "Γ", "band_gap_with_spin_orbit_eV": 4.95, "least_direct_gap_with_spin_orbit_eV": 4.97}, "structure": {"cell": {"a": 19.388, "b": 8.115, "c": 9.705, "beta": 92.88}, "sites": [["Pb", "4e", 0, 0.0355, 0.25], ["Pb", "8f", 0.1849, 0.0345, 0.5448], ["H", "8f", 0.0211, 0.3895, 0.8349], ["H", "8f", 0.0561, 0.5002, 0.9743], ["H", "8f", 0.0923, 0.4389, 0.1987], ["H", "8f", 0.1728, 0.3898, 0.9359], ["H", "8f", 0.1827, 0.4653, 0.1988], ["C", "8f", 0.0465, 0.2416, 0.0059], ["C", "8f", 0.0623, 0.3868, 0.9163], ["C", "8f", 0.1323, 0.3882, 0.8533], ["C", "8f", 0.1388, 0.4551, 0.2651], ["C", "8f", 0.1476, 0.2432, 0.7619], ["C", "8f", 0.1514, 0.3, 0.3488], ["O", "8f", 0.0059, 0.2663, 0.1007], ["O", "8f", 0.0721, 0.1014, 0.9806], ["O", "8f", 0.1016, 0.1895, 0.6754], ["O", "8f", 0.1317, 0.1615, 0.3029], ["O", "8f", 0.1847, 0.3139, 0.4644], ["O", "8f", 0.2085, 0.1878, 0.7672]], "relaxed_in": "r²SCAN+rVV10", "starting_structure": "a measured one from the Crystallography Open Database"}, "ground_state": {"method": "r²SCAN+rVV10", "program": "dft", "energy_above_hull_meV_per_atom": 115, "band_gap_eV": 4.36, "band_gap_with_spin_orbit_eV": 4.04, "magnetic_order": "none"}, "notes_on_the_results": {"notes": ["The remaining notes are on the crystal's structure and ground state.", "The ground state's band edges weren't searched for again with spin–orbit coupling, so its gap with that may be too wide."]}, "run_times": {"this_property": ["HSE06 single point with band energies, 2 runs (74 atoms, 6 k-points): 28 s (bands at 1 k-point) and 50 s (bands at 6 k-points) on 16 vCPUs (AMD EPYC).", "HSE06+SOC single point with band energies (74 atoms, 6 k-points, bands at 1 k-point): 2.1 min on 32 vCPUs (AMD EPYC).", "Together these used 89 vCPU-minutes."]}}